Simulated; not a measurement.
{"material": "amorphous In₅₂Ga₃₄W₁₄ oxide", "family": "amorphous oxide semiconductors", "design": {"base": "In", "second": "Ga", "second_percent": 34, "third": "W", "third_percent": 14, "fourth": null, "fourth_percent": 0}, "nominal_atomic_percent": {"Ga": 12.55, "In": 19.19, "O": 63.1, "W": 5.17}, "method": "One cell of this glass, which learned potentials quenched from the melt and DFT then relaxed. One cell's values scatter about the glass's. Springs kept the hot anions from pairing. So fast a quench leaves more disorder than a real glass has, and the composition may really crystallise or unmix. VASP then calculated the cells in r²SCAN+rVV10 at one k-point, without spin. A cell counts as relaxed if no force is over 0.15 eV/Å. A learned potential proposes how the ions follow a strain or a field, and directions in which it slides are pinned. That can leave one cell's modulus a fifth too high. The moduli are Voigt's averages, an upper bound. Neighbours are counted within 1.32 times the cation's usual distance to its three nearest anions, and their means are over the cations. The mean bond length averages each kind of bond's median. The formation energy is from the elements' crystals and molecules, whose runs had their own cutoff and k-meshes, with no correction. The electrons' responses are plain r²SCAN's. ε∞ is from our DFT code, by perturbation theory on a 3×3×3 mesh, with the cells as VASP had relaxed them. The ions' part of κ is VASP's, with Born charges from a finite field at one k-point. The spectrum is VASP's, of independent electrons on a 3×3×3 mesh, with the empty bands raised by HSE06's shift. Tauc's line is fitted where α is 30,000 to 200,000 per cm, and no gap is given where it ends well below the cells' lowest transitions. The index is at 633 nm, from our DFT code's ε∞, with that spectrum's dispersion.", "check_against_measurements": {"summary": "Against measurements on dense films and bulk glasses of oxides and oxynitrides, this method's mean error, and its root-mean-square error in a change, were: density 1% low and 5% (45 cases); Young's modulus 18% low and 21% (29 cases); index 1% high and 3% (34 cases); dielectric constant κ 3% low and 37% (76 cases); Tauc gap 13% low and 23% (31 cases, and 1 with no value). Over amorphous materials of all sorts, they were 1% high and 2% for 50 bond lengths, and 1% high and 13% for 53 coordination numbers. No formation energy or thermal conductivity was compared. Those cases had ε∞ from VASP's finite field at one k-point, so the index and κ with our DFT code's ε∞ haven't been compared with measurements.", "properties": {"density": {"bar": "met", "least_change_taken_as_resolved": "12%"}, "Young's modulus": {"bar": "missed, with an error in a change of 21% (23% among films), against a bar of 11% and 64% for predicting no change", "least_change_taken_as_resolved": "26%"}, "refractive index": {"bar": "missed, with an error in a change of 4.1% among films, against a bar of 3.5% and 19% for predicting no change", "least_change_taken_as_resolved": "7%"}, "dielectric constant κ": {"bar": "missed, with an error in a change of 37% (45% among films), against a bar of 15% and 90% for predicting no change", "least_change_taken_as_resolved": "57%"}, "mean bond length": {"bar": "missed, with an error in a change of 2.7% among films, against a bar of 2% and 22% for predicting no change", "least_change_taken_as_resolved": "4%"}, "mean coordination number": {"bar": "missed, with an error in a change of 13% (15% among films), against a bar of 10% and 69% for predicting no change", "least_change_taken_as_resolved": "17%"}}}, "atoms_in_the_cell": {"Ga": 13, "In": 19, "O": 63, "W": 5}, "density_g_per_cm3": 6.412, "youngs_modulus_gpa": 90.473, "mean_coordination": 5.27, "mean_bond_length_angstrom": 2.035, "formation_energy_ev_per_atom": -1.93, "static_dielectric_constant": 14.404, "refractive_index": 2.07, "tauc_gap_ev": 3.057, "bulk_modulus_gpa": 82.827, "shear_modulus_gpa": 34.323, "electronic_dielectric_constant": 4.095, "hse06_gap_between_levels_at_gamma_ev": 2.907, "failures": [], "structure_from_the_learned_potential": {"cubic_cell_side_angstrom": 10.963, "positions_angstrom": {"Ga": [[1.54, 10.475, 1.72], [10.11, 0.444, 4.328], [7.652, 0.717, 1.788], [10.815, 2.527, 7.083], [5.36, 2.803, 0.61], [5.972, 4.818, 2.842], [8.26, 4.07, 0.728], [2.588, 7.579, 0.349], [8.748, 6.994, 9.732], [10.744, 2.172, 1.329], [6.818, 4.344, 9.197], [4.976, 1.402, 5.313], [3.844, 9.767, 10.096]], "In": [[0.246, 9.07, 10.332], [7.409, 7.996, 2.422], [3.387, 4.618, 9.128], [8.741, 8.797, 6.362], [1.102, 9.426, 4.76], [5.262, 1.242, 8.796], [1.829, 1.898, 3.654], [6.998, 10.285, 4.413], [2.594, 4.61, 1.86], [9.563, 1.177, 9.617], [2.169, 1.738, 10.377], [0.345, 5.176, 10.325], [7.403, 9.688, 9.467], [5.798, 6.815, 10.905], [6.125, 4.271, 6.215], [7.863, 1.572, 6.967], [2.23, 0.456, 7.198], [8.863, 3.124, 4.078], [4.654, 10.758, 2.143]], "O": [[6.442, 6.273, 1.839], [7.479, 8.075, 10.857], [9.34, 7.281, 2.059], [9.556, 6.852, 6.183], [4.313, 8.215, 0.396], [10.083, 3.785, 0.489], [0.576, 0.628, 0.381], [4.177, 2.641, 10.147], [9.812, 5.514, 8.649], [5.258, 5.278, 4.492], [4.656, 4.019, 1.779], [3.844, 2.715, 4.678], [0.765, 5.774, 1.717], [2.211, 8.597, 9.638], [1.721, 2.736, 1.35], [10.572, 4.287, 6.402], [9.57, 10.081, 9.814], [7.871, 5.473, 10.45], [1.945, 3.974, 3.821], [8.213, 8.127, 8.298], [0.527, 1.242, 8.254], [6.937, 3.183, 10.711], [7.445, 10.507, 6.422], [8.339, 0.821, 3.548], [5.552, 10.554, 10.064], [4.318, 0.919, 6.923], [10.247, 9.99, 5.62], [9.666, 1.815, 5.658], [2.119, 9.173, 6.87], [1.731, 3.162, 6.489], [8.968, 1.465, 0.759], [3.079, 0.322, 9.088], [5.921, 1.419, 1.649], [8.017, 8.525, 4.357], [2.73, 0.227, 2.964], [6.298, 2.961, 8.004], [2.564, 6.36, 8.098], [2.683, 5.889, 5.258], [3.216, 10.726, 0.619], [4.556, 8.557, 8.632], [5.104, 10.945, 4.195], [2.516, 5.774, 10.899], [4.105, 4.29, 6.957], [6.584, 2.296, 5.386], [5.254, 5.356, 9.579], [1.316, 8.666, 1.195], [0.173, 10.394, 3.076], [2.907, 8.573, 4.191], [5.435, 8.013, 3.654], [7.387, 5.347, 7.68], [8.128, 4.404, 5.561], [6.797, 9.997, 2.091], [1.571, 3.665, 9.472], [0.432, 7.454, 4.164], [10.637, 2.13, 3.195], [3.444, 6.396, 2.673], [4.313, 7.509, 6.215], [9.263, 2.72, 8.195], [9.917, 5.003, 3.685], [7.567, 0.714, 8.887], [10.475, 7.129, 10.402], [7.588, 3.835, 2.487], [1.401, 0.631, 5.316]], "W": [[3.988, 7.174, 4.206], [3.249, 7.927, 7.608], [2.882, 4.111, 5.535], [10.613, 6.433, 2.957], [9.206, 5.306, 6.927]]}}, "structure_relaxed_by_dft": {"cubic_cell_side_angstrom": 10.91, "positions_angstrom": {"Ga": [[1.499, 10.412, 1.734], [10.044, 0.442, 4.327], [7.583, 0.737, 1.795], [10.756, 2.53, 7.048], [5.319, 2.78, 0.61], [5.955, 4.801, 2.82], [8.244, 3.983, 0.713], [2.592, 7.52, 0.43], [8.717, 6.954, 9.698], [10.697, 2.158, 1.344], [6.822, 4.318, 9.142], [4.938, 1.407, 5.266], [3.821, 9.713, 10.068]], "In": [[0.267, 9.04, 10.264], [7.391, 7.967, 2.37], [3.393, 4.56, 9.067], [8.693, 8.738, 6.334], [1.102, 9.391, 4.752], [5.244, 1.235, 8.746], [1.845, 1.887, 3.637], [6.948, 10.209, 4.399], [2.58, 4.588, 1.849], [9.521, 1.192, 9.576], [2.171, 1.699, 10.351], [0.368, 5.154, 10.248], [7.369, 9.643, 9.414], [5.728, 6.812, 10.835], [6.096, 4.285, 6.177], [7.808, 1.573, 6.926], [2.206, 0.453, 7.17], [8.816, 3.124, 4.066], [4.613, 10.625, 2.132]], "O": [[6.434, 6.236, 1.798], [7.434, 8.028, 10.806], [9.356, 7.396, 1.991], [9.564, 6.832, 6.132], [4.3, 8.238, 0.502], [10.075, 3.744, 0.454], [0.545, 0.619, 0.383], [4.149, 2.62, 10.082], [9.848, 5.467, 8.578], [5.206, 5.292, 4.455], [4.624, 4.017, 1.769], [3.779, 2.709, 4.645], [0.765, 5.749, 1.648], [2.234, 8.533, 9.613], [1.749, 2.687, 1.388], [10.524, 4.259, 6.253], [9.518, 10.038, 9.785], [7.89, 5.406, 10.391], [1.894, 3.99, 3.822], [8.171, 8.072, 8.259], [0.484, 1.22, 8.236], [6.898, 3.13, 10.642], [7.391, 10.445, 6.411], [8.279, 0.82, 3.552], [5.524, 10.5, 10.017], [4.288, 0.921, 6.887], [10.202, 9.939, 5.631], [9.592, 1.802, 5.654], [2.144, 9.119, 6.872], [1.725, 3.145, 6.535], [8.903, 1.494, 0.768], [3.052, 0.294, 9.039], [5.832, 1.39, 1.661], [7.976, 8.445, 4.34], [2.701, 0.157, 3.0], [6.263, 2.952, 7.941], [2.527, 6.3, 8.053], [2.641, 5.9, 5.261], [3.16, 10.722, 0.615], [4.594, 8.394, 8.669], [5.059, 10.871, 4.178], [2.574, 5.731, 10.838], [4.097, 4.279, 6.902], [6.547, 2.314, 5.323], [5.249, 5.326, 9.523], [1.289, 8.605, 1.213], [0.123, 10.324, 3.068], [2.914, 8.551, 4.222], [5.42, 8.006, 3.611], [7.387, 5.347, 7.639], [8.072, 4.439, 5.493], [6.763, 9.948, 2.062], [1.571, 3.615, 9.441], [0.474, 7.411, 4.132], [10.587, 2.135, 3.208], [3.384, 6.413, 2.642], [4.337, 7.457, 6.197], [9.201, 2.767, 8.154], [9.787, 5.042, 3.563], [7.53, 0.73, 8.855], [10.459, 7.106, 10.323], [7.531, 3.765, 2.462], [1.362, 0.648, 5.304]], "W": [[3.989, 7.146, 4.192], [3.264, 7.856, 7.604], [2.817, 4.119, 5.517], [10.57, 6.458, 2.886], [9.194, 5.286, 6.877]]}}, "run_times": ["r²SCAN response to a field in our DFT code, 4 runs (100 atoms): 30 to 33 s each on one H100."]}